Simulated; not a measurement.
{"formula": "VAl5", "space_group": "P6_322", "property": "electric field gradients and quadrupole couplings", "method": {"name": "r²SCAN", "program": "dft", "known_error": "In our tests on 74 crystals, none a known magnet or with a U, 83 quadrupole couplings lay typically 10% from the measured ones, but small ones can be far off, and in four salts with nearly degenerate d orbitals Fe's Mössbauer splittings were mostly 1.6 to 3 times too large."}, "notes": ["The gradients are for atoms at rest. Vzz is the tensor's principal value of largest size. A coupling is the size of eQVzz/h, for the isotope's tabulated quadrupole moment Q (Stone, IAEA, INDC(NDS)-0833, 2021). A site's number counts its element's sites in the structure's order.", "The remaining notes are on the crystal's structure and ground state.", "r²SCAN can give a metal moments that are too large, or that the real one lacks, and can choose the wrong order."], "caution": "Some of these results are doubtful; see the notes after them.", "values": {"sites": {"V": {"Vzz_1e21_V_per_m2": 2.75, "asymmetry": 0.18, "isotope": "51V", "quadrupole_coupling_size_MHz": 3.45, "highest_NQR_line_MHz": 0.738}, "Al1": {"Vzz_1e21_V_per_m2": 1.93, "asymmetry": 0.02, "Vzz_axis": "along c", "isotope": "27Al", "quadrupole_coupling_size_MHz": 6.85, "highest_NQR_line_MHz": 2.05}, "Al2": {"Vzz_1e21_V_per_m2": 1.08, "asymmetry": 0.12, "Vzz_axis": "along c", "isotope": "27Al", "quadrupole_coupling_size_MHz": 3.82, "highest_NQR_line_MHz": 1.14}, "Al3": {"Vzz_1e21_V_per_m2": -2.76, "asymmetry": 0.49, "isotope": "27Al", "quadrupole_coupling_size_MHz": 9.79, "highest_NQR_line_MHz": 2.82}}}, "structure": {"cell": {"a": 4.859, "c": 8.862}, "sites": [["V", "2c", "1/3", "2/3", 0.25], ["Al", "2b", 0, 0, 0.25], ["Al", "2d", "1/3", "2/3", 0.75], ["Al", "6g", 0.6616, 0, 0]], "relaxed_in": "r²SCAN", "starting_structure": "a calculated one from the Alexandria database"}, "ground_state": {"method": "r²SCAN", "program": "dft", "energy_above_hull_meV_per_atom": 50, "magnetic_order": "antiferromagnetic"}, "notes_on_the_results": {"notes": ["By Löwdin's projections, Al1's p orbital along the axis of Vzz holds 0.62 electrons, and the two across it 0.77 each on average; Al2's p orbital along the axis of Vzz holds 0.68 electrons, and the two across it 0.79 each on average; Al3's p orbital along the axis of Vzz holds 0.84 electrons, and the two across it 0.66 each on average. These counts move charge from anions to cations, so they compare only between sites with like neighbours, and to about 0.03 electron. In our tests an imbalance of under 0.2 electron followed the gradient poorly.", "At V, a coarser mesh of k-points may change the gradient by up to a quarter, or by 0.04 × 10²¹ V/m² where it is small.", "The gradients are those of the magnetic state, whose order, uneven filling of the orbitals or slight distortion can give a site a gradient or an asymmetry that the structure's symmetry forbids. Where it makes a site's atoms differ, the largest is given. Vzz runs from −2.76 to −2.67 at Al3. An NQR line leaves out the hyperfine field of that order, which would split it.", "The remaining notes are on the crystal's structure and ground state.", "In its magnetic order, a distortion strains the crystal by up to 0.7% and shifts atoms by up to 0.02 Å, which is averaged out in the structure that is given."]}, "run_times": {"this_property": ["r²SCAN single point with electric field gradients, 2 runs (24 atoms, spin-polarised): 47 s (250 k-points) and 88 s (540 k-points) on 16 vCPUs (AMD EPYC).", "r²SCAN single point (24 atoms, 300 k-points, spin-polarised): 2.2 min on 16 vCPUs (Intel Xeon).", "Together these used 72 vCPU-minutes."]}}